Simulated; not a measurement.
{"fragment": "CH3CH2CHCH", "formula": "C4H7", "face": "PtSi(011)", "about": "Part of a network of reactions for the thermal atomic layer deposition of PtSi on itself. The slab was cut from the crystal at rev-vdW-DF2's lattice (a = 5.657, b = 3.626, c = 5.967 Å), and is 8.2 Å thick, with its lowest 50% of atoms held and Si outermost. In rev-vdW-DF2 it had the lowest surface energy of 37 endings of 9 low-index faces that aren't polar, each in its smallest cell, at chemical potentials midway between those of the film's equilibria with its two neighbouring solids. In rev-vdW-DF2's tests of this slab with Cl, CO and an adatom, a finer k-mesh than the energies' moved an energy of adsorption by up to 0.02 eV (1.4%), and more held layers by 0.11 eV (9.7%), where the percentages are of those energies' mean size.", "method": "Plane-wave PAW DFT. rev-vdW-DF2 made the structures and vibrations, from starts that learned potentials proposed, and r²SCAN+rVV10, optB88-vdW and RPBE are single points on those structures. optB88-vdW is close kin to rev-vdW-DF2, so their agreement shows little, and RPBE has no dispersion, so it binds large fragments too weakly. A star marks what is adsorbed. Each fragment is alone in its cell on a clean face, where a film that grows is crowded and rough. Energies are electronic, with no zero-point energy unless they say so. The slab is Pt48Si48, with its lowest 48 atoms held, in a cell of 1.58 nm² by 27.5 Å, with a dipole correction. Its k-mesh is 2×2 shifted for structures and 2×2 shifted for energies, which are extrapolated from a Gaussian smearing of 0.2 eV. Each energy had a search for lower electronic states. rev-vdW-DF2's also tested for a magnet, and the other methods have spin only where it found one. Free molecules and solids were relaxed in rev-vdW-DF2 too, in cells and meshes of their own, and each method has one cutoff for them and the slab. Atoms count as bonded within 1.22 times the sum of their covalent radii plus 0.1 Å, and hollows of different stacking aren't told apart. Wavenumbers are with the slab held still, so by the reduced mass the stretch of a bond to one of its atoms is too low, by up to about half where that atom is much the lighter.", "search": "The learned potential PET-MAD relaxed 112 starts, which were made by docking it at random sites. It then tried 64 changes to the lowest. Another learned potential relaxed 144 more starts. DFT relaxed 5 of the proposed structures.", "known_errors": ["Against 9 binding energies of H, O and small molecules on Ru, Rh and Ir, derived from measurements, the mean absolute error was 0.33 eV (29% of the mean size) in rev-vdW-DF2, 0.49 (43%) in r²SCAN+rVV10, 0.33 (29%) in optB88-vdW and 0.29 (25%) in RPBE. In rev-vdW-DF2, all of them were too strong. RPBE's error is mostly that of NH₃ and two alkanes, which it binds too weakly or not at all. In rev-vdW-DF2, 7 differences between them of over 0.2 eV (0.61 on average) were 25% off, and 100% had the right sign. So rev-vdW-DF2 missed our pass mark (0.2 eV and 25%, with differences under 50% off and 85% right in sign). Trends between faces are barely tested. No measured case had a halogen, a precursor or a large ligand, or was on Mo or a compound.", "A random 75 early fragments were searched again, about three times as hard and from another seed. In rev-vdW-DF2 that found a state over 0.1 eV lower (3% of a mean formation energy) in 6 of them, by at most 0.8 eV. The larger ones among them had had about 50 to 65 starts on PET-MAD, where later ones have 112."], "formation_energy_eV": {"reaction": "4 CH4(g) → CH3CH2CHCH* + 4.5 H2(g)", "rev-vdW-DF2": 2.59, "r²SCAN+rVV10": 2.81, "optB88-vdW": 2.49, "RPBE": 3.47, "range": "0.98 eV, 35% of their mean size (0.32 eV without RPBE)", "signs": "agree"}, "in_rev-vdW-DF2": {"bonded": "C to 1 Si", "bonds_to_the_slab_Å": {"C1–Si(s)": [1.85]}, "own_bonds_Å": {"C1–C3": 1.34, "C3–C5": 1.49, "C5–C8": 1.54}, "bader_charge_e": -0.64, "bader_charges_e": {"C1": -0.76, "C3": -0.02, "C5": 0.06, "C8": 0.03}, "work_function_eV": {"clean": 5.07, "with_it": 4.71}, "largest_move_of_a_slab_atom_Å": 0.07, "poses_and_their_eV_above_it_on_the_structures_mesh": [["C to 1 Si", 0.0], ["C to 1 Si", 0.03]], "structure_Å": "C1 0.00 0.00 1.74; H2 -0.83 -0.42 2.33; C3 1.21 0.14 2.32; H4 2.04 0.53 1.72; C5 1.56 -0.27 3.72; H6 0.66 -0.61 4.25; H7 1.95 0.61 4.26; C8 2.63 -1.37 3.71; H9 3.54 -1.03 3.18; H10 2.92 -1.64 4.74; H11 2.26 -2.27 3.21; Si(s) -0.34 0.38 -0.03"}, "run_times": ["a search for a fragment's poses with the learned potential PET-MAD (107 atoms): 851 s on 16 vCPUs (AMD EPYC).", "relaxations with a learned potential, and not DFT (107 atoms): 33 s on one shared H100.", "rev-vdW-DF2 relaxation of a slab, 6 runs (96 to 107 atoms): 43 to 1,195 s each on 16 vCPUs (AMD EPYC, Intel Xeon).", "rev-vdW-DF2 single point on a slab, with a search for lower electronic states, 3 runs (96 to 107 atoms): 36 to 1,023 s each on 16 vCPUs (AMD EPYC, Intel Xeon).", "r²SCAN+rVV10 single point on a slab, with a search for lower electronic states, 2 runs (96 to 107 atoms): 139 to 517 s each on 16 vCPUs (AMD EPYC, Intel Xeon).", "optB88-vdW single point on a slab, with a search for lower electronic states, 2 runs (96 to 107 atoms): 39 to 145 s each on 16 vCPUs (AMD EPYC, Intel Xeon).", "RPBE single point on a slab, with a search for lower electronic states, 2 runs (96 to 107 atoms): 25 to 35 s each on 16 vCPUs (AMD EPYC).", "rev-vdW-DF2 force constants of an adsorbate by finite differences in the DFT code, 2 runs (107 atoms): 1,605 to 2,318 s each on 16 vCPUs (Intel Xeon)."]}